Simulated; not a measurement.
{"formula": "AgPtRhO4", "space_group": "Imma", "property": "effective masses", "method": {"name": "r²SCAN without spin–orbit coupling or phonons, as the bare bands' conductivity masses, averaged over each edge's carriers at 300 K", "program": "The DFT code and BoltzTraP2 26.3.1"}, "notes": ["A carrier's mass is the harmonic mean over directions.", "The distance to the next band is the least at one k-point, among the states within 0.1 eV of the edge.", "Spin–orbit coupling on its heavy atoms can change the masses markedly.", "Coordinates of k are in the reciprocal axes of the conventional cell.", "The remaining notes are on the crystal's structure and ground state.", "r²SCAN puts Cu's and Ag's filled d levels too high, so such a compound's gap is typically 0.8 to 1.5 eV too narrow, and can close."], "caution": "Some of these results are doubtful; see the notes after them.", "values": {"electron_mass_mₑ": 0.84, "electron_masses_by_direction_mₑ": {"along b": 0.71, "along a": 0.75, "along c": 1.2}, "electron_density_of_states_mass_mₑ": 2.3, "effective_density_of_conduction_states_at_300_K_per_cm3": 8.7e+19, "conduction_bottom_at": "near k = (0.42, 0.37, 0)", "distance_to_the_next_conduction_band_eV": 0.17, "hole_mass_mₑ": 3.7, "hole_masses_by_direction_mₑ": {"along b": 2.3, "along c": 4.0, "along a": 7.5}, "hole_density_of_states_mass_mₑ": 7.6, "effective_density_of_valence_states_at_300_K_per_cm3": 5.3e+20, "valence_top_at": "near k = (0, 0.67, 0)", "distance_to_the_next_valence_band_eV": 0.01}, "structure": {"cell": {"a": 6.247, "b": 6.327, "c": 8.885}, "sites": [["Ag", "4e", 0, 0.25, 0.6314], ["Pt", "4a", 0, 0, 0], ["Rh", "4c", 0.25, 0.25, 0.25], ["O", "8h", 0, 0.0425, 0.2275], ["O", "8i", 0.2063, 0.25, 0.02]], "relaxed_in": "r²SCAN", "starting_structure": "a calculated one from the Alexandria database"}, "ground_state": {"method": "r²SCAN", "program": "dft", "energy_above_hull_meV_per_atom": 41, "magnetic_order": "none"}, "notes_on_the_results": {"notes": ["HSE06 puts the conduction bottom at zone-boundary point k = (0, 0, 1), so the electrons' masses may differ from these.", "The gap of these bands, 0.99 eV, is well under HSE06's with spin–orbit coupling, 2.30, but HSE06 can overstate the gaps of such compounds, so either may be the nearer."], "on_the_method": {"known_error": "We have no test on bands as narrow as its holes', whose masses depend strongly on the functional, and whose real carriers often hop as small polarons."}}, "run_times": {"this_property": ["r²SCAN single point with band energies (14 atoms, 4×4×4 k-mesh, bands at 58 k-points): 11 s on 4 vCPUs (AMD EPYC).", "r²SCAN single point with band energies, 5 runs (14 atoms, 4×4×4 k-mesh): from 11 s (bands at 272 k-points) to 15 s (bands at 320 k-points) on 16 vCPUs (AMD EPYC), summing to 61 s.", "BoltzTraP2, band interpolation and Boltzmann transport (14 atoms, 6 bands, 694 irreducible k-points): 25 s on 4 vCPUs (Intel Xeon).", "Together these used 19 vCPU-minutes."]}}